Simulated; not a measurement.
{"formula": "Hf7ZrO16", "space_group": "P1", "property": "orbital make-up of the electronic states", "method": {"name": "r²SCAN, with Löwdin's projections of the states", "program": "our DFT code", "known_error": "In our tests on 61 crystals, our DFT code and VASP agreed within 0.05 eV on a centre and 1 point on a share nine times in ten, but another choice of orbitals often changes a share by 10 to 60% of itself, and typically moves a centre by 0.1 eV, or by 0.3 for an early metal's d and 0.7 for a metal's p."}, "notes": ["Our DFT code projects the states on free atoms' orbitals, made orthogonal by Löwdin's method, and our own script averages over energy, so counts and shares are approximate.", "A shell's centre is the mean energy of the middle 80% of its filled states, over all its element's atoms, and its marks are the means around their 10% and 90% points. Its count includes its share of the bonds, so a formally empty shell has one too.", "What a shell has below the lowest energy that is counted, as in the 2s bands of N, O and F, is left out, so its count can be short.", "Energies are from the valence-band top, and states are counted down to −12 eV. A shell may have gaps between its marks, so its centre is a mean and needn't be a level. Weight in a distant band can pull a mark far out, and the centre too.", "The shares of the highest filled and the lowest empty state are means over any states that are degenerate with them. Those within 0.3 eV can differ, since a flatter band nearby can outweigh that state.", "The rest of the states lies in shells that aren't named, such as most elements' outer s, or in no orbital, as between the atoms. Most metals' empty p shells aren't projected on, so their neighbours' counts and shares take in part of that weight.", "These states are calculated without spin–orbit coupling, which would split Hf 5d.", "The remaining notes are on the crystal's structure and ground state.", "The gap in r²SCAN is typically 20 to 30% too narrow, by our tests."], "values": {"filled_shells": {"Hf 5d": {"electrons_per_atom": 1.6, "centre_eV": -3.43, "lower_mark_eV": -4.9, "upper_mark_eV": -1.3}, "Zr 4d": {"electrons_per_atom": 1.7, "centre_eV": -3.39, "lower_mark_eV": -4.9, "upper_mark_eV": -1.3}, "O 2p": {"electrons_per_atom": 4.9, "centre_eV": -2.39, "lower_mark_eV": -4.6, "upper_mark_eV": -0.6}}, "shares_within_0.3_eV_of_the_valence_band_top_percent": {"O 2p": 96, "Hf 5d": 2, "the rest": 2}, "shares_within_0.3_eV_of_the_conduction_band_bottom_percent": {"Hf 5d": 45, "Zr 4d": 42, "O 2p": 9, "the rest": 4}, "shares_of_the_highest_filled_state_percent": {"O 2p": 98, "the rest": 1}, "shares_of_the_lowest_empty_state_percent": {"Hf 5d": 49, "Zr 4d": 38, "O 2p": 7, "the rest": 5}}, "structure": {"cell": {"a": 7.137, "b": 7.146, "c": 7.276, "alpha": 119.25, "beta": 119.16, "gamma": 90.33}, "sites": [["Hf", "1a", 0, 0, 0], ["Hf", "1a", 0.0167, 0.0165, 0.4999], ["Hf", "1a", 0.0326, 0.5323, 0.5653], ["Hf", "1a", 0.0493, 0.5493, 0.065], ["Hf", "1a", 0.4997, 0.4991, 0.0001], ["Hf", "1a", 0.5324, 0.0313, 0.5646], ["Hf", "1a", 0.5497, 0.0486, 0.0646], ["Zr", "1a", 0.5174, 0.5161, 0.5013], ["O", "1a", 0.0004, 0.8604, 0.6645], ["O", "1a", 0.1216, 0.3709, 0.7642], ["O", "1a", 0.1782, 0.928, 0.3012], ["O", "1a", 0.1861, 0.5481, 0.398], ["O", "1a", 0.3207, 0.1787, 0.1639], ["O", "1a", 0.3693, 0.7268, 0.8975], ["O", "1a", 0.389, 0.1384, 0.8005], ["O", "1a", 0.4096, 0.6602, 0.2634], ["O", "1a", 0.5011, 0.359, 0.6654], ["O", "1a", 0.6224, 0.8726, 0.7653], ["O", "1a", 0.6784, 0.4272, 0.2992], ["O", "1a", 0.6877, 0.0481, 0.3991], ["O", "1a", 0.8202, 0.6811, 0.1643], ["O", "1a", 0.8688, 0.2279, 0.8988], ["O", "1a", 0.8918, 0.6402, 0.802], ["O", "1a", 0.9104, 0.1598, 0.2646]], "relaxed_in": "r²SCAN", "starting_structure": "an ordered model of a disordered alloy, made by putting other elements into a structure from the Materials Project or the Crystallography Open Database and relaxing it with the learned potential PET-OMat"}, "ground_state": {"method": "r²SCAN", "program": "our DFT code", "energy_above_hull_meV_per_atom": 20, "magnetic_order": "none"}, "run_times": {"this_property": ["Our DFT code, r²SCAN single point with density of states (24 atoms, 5×5×5 k-mesh, 1,100-point k-mesh for the density of states): 3.9 min on 16 vCPUs (AMD EPYC)."]}}